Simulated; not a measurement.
{"material": "P4/nmm LaOF(100) on monolayer MoSe₂", "what": "A dielectric film's permittivity, and the inverse capacitance of its ideal interface, calculated in r²SCAN+rVV10", "check_against_measurements": "The interface capacitance from this method failed its check against measurements, so it is only an ideal, abrupt interface's and shouldn't be taken for a real device's. On six measured capacitors it did worse than guessing, being about 60 m²/F too low for two of amorphous Al₂O₃, for which sapphire stood in, and from 7 too low to 9 too high for the others. The permittivities were far better than guessing, but also missed the bars that were set beforehand: the static one through a few crystals with soft modes, and the electronic one narrowly.", "cell": {"method": "Both lattices are from r²SCAN+rVV10 in VASP, and the channel is strained to fit the film. This is the pair's smallest fit, whose faces needn't be those that would grow. The learned potential PET-MAD, with D3's dispersion, relaxed 32 placings and chose the endings and how the two lie, on a thicker channel that was then cut to one layer. r²SCAN+rVV10 in our DFT code then relaxed the stack to 0.01 eV/Å, within any symmetry that it nearly had, and with the channel's furthest plane of atoms held where that potential left it. The DFT runs have no spin. It wasn't searched for unstable modes, and nothing tests whether the two would react.", "film": {"bulk_lattice_lengths_A": [4.059, 4.059, 5.797], "atoms": 132, "thickness_between_outer_atoms_A": 20.3, "plane_at_the_interface_before_relaxing": "4 La and 4 O and 4 F"}, "channel": {"bulk_lattice_lengths_A": [3.31, 3.31, 13.126], "atoms": 30, "thickness_between_outer_atoms_A": 3.4, "plane_at_the_interface_before_relaxing": "10 Se", "strain_in_the_plane": "+1.1% and −1.9%"}, "shortest_distance_across": "3.30 Å, from the channel's Se to the film's F"}, "warnings": ["The film meets the channel with a bare cut of its crystal, whose atoms lack neighbours. A real, passivated face may lie further off, and each Å of vacuum adds 11.3 m²/F."], "definitions": "The permittivity is along the film's normal. For a film of thickness t, 1/C per area is t/(ε ε₀) plus this one interface's inverse capacitance, and a capacitor's other interface adds its own. t counts from where the film would begin if all its atoms had the density of its middle, and each Å by which that plane is moved into the film adds 11.29/ε m²/F. A negative value only means that the film acts thinner than t. The added oxide thickness is the same quantity in Å of SiO₂. The channel's quantum capacitance is left out, and is a further term in series, which can be far larger. Here t counts from 1.96 Å above the channel's highest atom. Our DFT code's own output counts t from the input's dielectric_boundary, midway between the two sides, so it prints another value.", "with_relaxed_ions": {"method": "r²SCAN+rVV10, on 6×3 k-points with 0.026 eV of Fermi–Dirac smearing. A charged sheet over the film draws in 3×10¹² electrons per cm², and the values come from a straight line through the potential's change in the film. The ions relax in its field, at 0 K, with the film free along its normal and in shear but clamped in its plane. Constant forces cancel those that the first relaxation left.", "program": "Our DFT code (PAW, 500 eV)", "known_error": "The permittivity was a median of 4% from measurements at room temperature, on 39 crystals, but four of the five measured above 30 came out 18 to 110% too high. The inverse capacitance failed its check, and in trials on about 40 stacks a thicker film, a tighter relaxation or an electrode's finer k-mesh moved it by up to 0.8 m²/F, but for one that then fell into another structure.", "errors_from_the_lines_bend_and_any_leak_alone": {"permittivity": 0.05, "inverse_capacitance_m2_per_F": 0.03}, "static_permittivity": 15.0, "inverse_interface_capacitance_m2_per_F": 6.3, "added_oxide_thickness_A": 2.2}, "with_frozen_ions": {"method": "r²SCAN+rVV10, on 6×3 k-points with 0.026 eV of Fermi–Dirac smearing. A charged sheet over the film draws in 3×10¹² electrons per cm², and the values come from a straight line through the potential's change in the film. The ions are frozen.", "program": "Our DFT code (PAW, 500 eV)", "known_error": "The permittivity was 5% too high on average, against 36 measured crystals. This inverse capacitance wasn't compared with measurements. A k-mesh twice as fine moved it by up to 0.3 m²/F on ten electrodes. VASP repeated it within 0.5 on five of the six stacks that had a value in both codes.", "errors_from_the_lines_bend_and_any_leak_alone": {"permittivity": 0.002, "inverse_capacitance_m2_per_F": 0.02}, "electronic_permittivity": 3.55, "inverse_interface_capacitance_m2_per_F": 6.7, "added_oxide_thickness_A": 2.3}, "bulk_crystal": {"method": "The dielectric response of the film's bulk crystal in r²SCAN+rVV10, along the film's normal, at 0 K and in a fixed cell", "program": "our DFT code", "known_error": "Against measurements, the electronic value was 5% too high on average (41 crystals). The static one was a median of 5% off (43), but up to 60% too high where a mode is soft, and over three times too high in rutile.", "pressure_at_this_lattice_GPa": 0.3, "static_permittivity": 14.9, "electronic_permittivity": 3.55}, "structure": {"about": "As relaxed above. The first 132 atoms are the film's.", "cell_in_the_plane_A": [[0.0, 5.797], [-16.235, 0.0]], "symbols": "La O F La O F La O F La O F La O F La O F La O F La O F La O F La O F La O F La O F La O F La O F La O F La O F La O F La O F La O F La O F La O F La O F La O F La O F La O F La O F La O F La O F La O F La O F La O F La O F La O F La O F La O F La O F La O F La O F La O F La O F La O F La O F La O F La O F Se Mo Se Se Mo Se Se Mo Se Se Mo Se Se Mo Se Se Mo Se Se Mo Se Se Mo Se Se Mo Se Se Mo Se", "positions_A": "-10.13 1.20 32.56; -12.16 0.06 32.68; -12.16 2.80 32.63; -12.16 4.47 30.77; -10.13 -0.06 30.69; -10.13 2.81 30.67; -10.13 1.16 28.62; -12.16 5.70 28.66; -12.16 2.80 28.66; -12.16 4.44 26.64; -10.13 -0.10 26.62; -10.13 2.79 26.61; -10.13 1.14 24.58; -12.16 -0.11 24.59; -12.16 2.79 24.59; -12.16 4.43 22.55; -10.13 -0.11 22.55; -10.13 2.79 22.55; -10.13 1.14 20.53; -12.15 -0.11 20.52; -12.15 2.79 20.52; -12.15 4.44 18.47; -10.13 -0.10 18.49; -10.13 2.79 18.49; -10.13 1.16 16.48; -12.15 5.70 16.45; -12.15 2.80 16.45; -12.15 4.47 14.34; -10.13 5.73 14.41; -10.13 2.81 14.43; -10.13 1.20 12.52; -12.16 0.05 12.42; -12.16 2.80 12.49; -6.07 1.20 32.56; -8.10 0.06 32.68; -8.10 2.80 32.63; -8.10 4.47 30.77; -6.07 -0.06 30.69; -6.07 2.81 30.67; -6.07 1.16 28.62; -8.10 5.70 28.66; -8.10 2.80 28.66; -8.10 4.44 26.64; -6.07 -0.10 26.62; -6.07 2.79 26.61; -6.07 1.14 24.58; -8.10 -0.11 24.59; -8.10 2.79 24.59; -8.10 4.43 22.55; -6.07 -0.11 22.55; -6.07 2.79 22.55; -6.07 1.14 20.53; -8.10 -0.11 20.52; -8.10 2.79 20.52; -8.10 4.44 18.47; -6.07 -0.10 18.49; -6.07 2.79 18.49; -6.07 1.16 16.49; -8.10 5.70 16.45; -8.10 2.80 16.45; -8.10 4.47 14.34; -6.07 5.73 14.42; -6.06 2.81 14.44; -6.07 1.21 12.54; -8.10 0.04 12.41; -8.09 2.80 12.49; -2.01 1.20 32.56; -4.04 0.06 32.68; -4.04 2.80 32.63; -4.04 4.47 30.77; -2.01 -0.06 30.69; -2.01 2.81 30.67; -2.01 1.16 28.62; -4.04 5.70 28.66; -4.04 2.80 28.66; -4.04 4.44 26.64; -2.01 -0.10 26.62; -2.01 2.79 26.61; -2.01 1.14 24.58; -4.04 -0.11 24.59; -4.04 2.79 24.59; -4.04 4.43 22.56; -2.01 -0.11 22.56; -2.01 2.79 22.55; -2.01 1.14 20.53; -4.04 -0.11 20.52; -4.04 2.79 20.52; -4.04 4.44 18.48; -2.01 -0.11 18.49; -2.01 2.79 18.50; -2.01 1.16 16.50; -4.04 5.70 16.45; -4.04 2.80 16.45; -4.04 4.47 14.34; -2.01 -0.07 14.43; -2.01 2.82 14.47; -2.01 1.22 12.57; -4.04 0.06 12.43; -4.03 2.81 12.48; -14.19 1.20 32.56; -16.21 0.06 32.68; -16.21 2.80 32.63; 0.02 4.47 30.77; -14.19 -0.06 30.69; -14.19 2.81 30.67; -14.19 1.16 28.62; 0.02 5.70 28.66; -16.21 2.80 28.66; 0.02 4.44 26.64; -14.19 -0.10 26.62; -14.19 2.79 26.61; -14.19 1.14 24.58; 0.02 -0.11 24.59; 0.02 2.79 24.59; 0.02 4.43 22.56; -14.18 -0.11 22.55; -14.18 2.79 22.55; -14.18 1.14 20.53; 0.02 -0.11 20.52; 0.02 2.79 20.52; 0.02 4.43 18.48; -14.18 -0.11 18.49; -14.18 2.79 18.50; -14.18 1.16 16.49; -16.21 5.70 16.46; -16.21 2.80 16.46; -16.21 4.47 14.34; -14.18 5.73 14.43; -14.19 2.81 14.45; -14.18 1.22 12.56; -16.21 0.07 12.43; 0.02 2.82 12.48; -14.82 1.67 6.03; -0.23 0.67 7.66; -14.86 1.67 9.32; -1.85 1.66 6.01; -3.47 0.68 7.67; -1.84 1.67 9.30; -0.22 4.56 6.00; -1.85 3.60 7.66; -0.24 4.57 9.35; -5.12 1.67 6.04; -6.72 0.69 7.73; -5.06 1.67 9.34; -3.49 4.56 6.01; -5.09 3.60 7.70; -3.45 4.57 9.36; -8.34 1.68 6.09; -9.96 0.69 7.75; -8.33 1.68 9.40; -6.73 4.57 6.06; -8.34 3.61 7.75; -6.69 4.57 9.41; -11.57 1.68 6.08; -13.21 0.69 7.71; -11.61 1.68 9.38; -9.95 4.58 6.09; -11.59 3.61 7.73; -9.97 4.57 9.42; -13.20 4.57 6.04; -14.84 3.60 7.68; -13.24 4.57 9.39"}, "run_times": ["structure search with the learned potential PET-MAD and D3 (192 atoms): 248 s on 16 vCPUs (AMD EPYC).", "r²SCAN+rVV10 relaxation of the stack in our DFT code (162 atoms): 697 s on 32 vCPUs (AMD EPYC).", "r²SCAN+rVV10 gating of the stack with frozen ions in our DFT code (162 atoms): 1,256 s on 32 vCPUs (AMD EPYC).", "r²SCAN+rVV10 gating of the stack with relaxed ions in our DFT code (162 atoms): 4,186 s on 60 vCPUs (Intel Xeon).", "r²SCAN+rVV10 dielectric response of the bulk crystal in our DFT code (6 atoms): 29 s on 16 vCPUs (AMD EPYC)."]}